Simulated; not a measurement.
{"formula": "K3SrAm2O6", "space_group": "C2/m", "property": "magnetic ground state among collinear orders", "method": {"name": "r²SCAN", "program": "dft", "known_error": "On compounds of Ce, Yb and the actinides in our tests, it told rightly whether a magnet has a net moment or is an antiferromagnet in 29 of 41, and gave moments to 30 of 43 that have no magnetic order."}, "notes": ["The moments are spins alone, and a site's is that within a sphere whose radius is about 0.4 of its atom's shortest bond.", "A label such as O1 counts that element's sites, in the structure's order.", "The values with spin–orbit coupling rest on a further run, with no atom moved and the spins started along c. All the others leave it out.", "The polarisation is averaged over about 0.1 eV.", "Nearly all the compounds of Am from which the hull is built are copies of like elements' compounds, so a missing competing phase is likelier than usual.", "A partly filled 5f shell has several states in r²SCAN, and a calculation can end in one that is up to 0.1 eV per atom above the lowest, with another gap and another ranking of the magnetic orders. In our tests against measurement, r²SCAN bound trivalent americium too weakly, by about 0.8 eV for each Am atom, and tetravalent by 0.4. So it can make americium divalent where it really isn't.", "The moments on americium are the spins alone, without the orbital moment, which opposes the spin and is usually as large or larger. The real moments on americium, and their order, may be quite different, or they may vanish.", "r²SCAN can give a metal moments that are too large, or that the real one lacks, and can choose the wrong order."], "caution": "Some of these results are doubtful; see the notes after them.", "structure": {"cell": {"a": 6.284, "b": 10.715, "c": 6.531, "beta": 109.24}, "sites": [["K", "2a", 0, 0, 0], ["K", "4g", 0, 0.3362, 0], ["Sr", "2d", 0, 0.5, 0.5], ["Am", "4h", 0, 0.1676, 0.5], ["O", "4i", 0.2038, 0, 0.6863], ["O", "8j", 0.2375, 0.3189, 0.6921]], "relaxed_in": "r²SCAN", "starting_structure": "a guess, made by putting other elements into another crystal's structure, with its cell estimated from like compounds, by learned potentials and a fit to DFT's volumes"}, "values": {"magnetic_order": "ferromagnetic", "kind_of_order_is_decided_in_this_method": false, "net_moment_μB_per_formula_unit": 11.0, "magnetisation_T": 0.62, "site_moments_μB": {"Am": 5.06, "O1": -0.09, "O2": -0.06}, "spin_polarisation_at_fermi_level_percent": 100, "whole_band_gap_of_the_insulating_spin_eV": 4.73, "with_spin_orbit": {"sizes_of_spin_moments_μB": {"Am": 4.85}, "net_spin_moment_μB_per_formula_unit": 10.66}, "without_it_on_the_same_k_points": {"sizes_of_spin_moments_μB": {"Am": 5.06}, "net_spin_moment_μB_per_formula_unit": 11.0}, "list_of_orders": [{"order": "parallel spins", "energy_meV_per_magnetic_atom": 0}, {"order": "spins opposed in none of the Am–Am pairs at 3.60 Å, all at 6.49 Å and all at 6.53 Å", "energy_meV_per_magnetic_atom": 0.3}, {"order": "spins opposed in 1/3 of the Am–Am pairs at 3.60 Å, half at 6.49 Å and all at 6.53 Å", "energy_meV_per_magnetic_atom": 8.0}, {"order": "spins opposed in 1/3 of the Am–Am pairs at 3.60 Å, half at 6.49 Å and none at 6.53 Å", "energy_meV_per_magnetic_atom": 8.1}, {"order": "spins opposed in all of the Am–Am pairs at 3.60 Å, none at 6.49 Å and all at 6.53 Å", "energy_meV_per_magnetic_atom": 123}]}, "ground_state": {"method": "r²SCAN", "program": "dft", "energy_above_hull_meV_per_atom": 0}, "notes_on_the_results": {"notes": ["By their coarse meshes of k-points, the list's energies can be several meV off.", "The magnetic order is undecided, since the lowest states are too close to rank with confidence. One of them has opposed spins and no net moment, and the values are for another.", "This is the lowest state found from 15 collinear starts. The list's distances and energies, per Am, are from rougher runs with fewer k-points, on the structure relaxed from parallel spins. With the full k-points, and relaxed only where that promised a gain, the best other state lies 0.3 meV per Am higher. The list leaves out further states, from +17.8 up.", "It is a half-metal, with its gap in the minority spin. r²SCAN puts the filled 5f levels of americium too high and the empty ones too low, which can close a gap, and then makes its magnetic order and spin polarisation unreliable. Such salts are usually insulators, so the real crystal may well have a gap.", "Spin–orbit coupling takes the ground state's density of states at the Fermi level from 0.08 to 0.11 per eV per atom."]}}